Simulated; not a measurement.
{"molecule": "MoCl5(SMe)", "what": "How pentachloro(methanethiolato)molybdenum ionises, takes up an electron and breaks into ions, in the gas", "formula": "CH3Cl5MoS", "ligands": {"SMe": "methanethiolato"}, "about": "Each species is calculated as one molecule in vacuum, in its lowest form found. Molecules are chosen to fill series, and some have never been made.", "series": ["The ions of MoCl5X, in the gas", "Ions by the loss of Cl from MoCl5X, in the gas", "Ions by the loss of X from MoCl5X, in the gas"], "method": {"program": "PySCF 2.15.1, with density fitting. Our own code converges most of its orbitals, by direct minimisation, moves the atoms, and does some of its sums in a faster order.", "structures": "Relaxed in ωB97X-D3(BJ) and def2-TZVP (def2-SVP on C and H past 12 atoms), with core potentials beyond Kr, and with diffuse s and p functions for an anion. Differences of its forces gave the harmonic vibrations. Hirshfeld's charges and spins rest on spherical, spin-restricted Hartree–Fock atoms in their ground configurations, with fractional fillings.", "search": "A neutral's shapes, conformers and spins were searched with the learned potential OrbMol-v2, and then with DFT. Each ion was relaxed in its likely spins, first in def2-SVP, from the neutral's structure, from forms that the potential proposed and, with up to 8 atoms, from stretched and bent ones. SMe⁺ also started with a hydrogen moved on to the radical's N, O or S. An ion is given in the lowest form that any start reached, even if its bonds changed. Other isomers weren't searched for, and may lie lower.", "energies": "Differences of single points on those structures, with all electrons and scalar relativity (X2C), in x2c-TZVPPall with diffuse s, p and d functions (on H, x2c-TZVPall with a diffuse s). Each electronic state is the lowest found in ωB97X-D3(BJ), and the other methods start from it. Open shells are unrestricted, and so is a singlet where that was found to lower it. The main method is ωB97M-V, whose VV10 term is added after convergence, and B2GP-PLYP is a double hybrid. Each species has the spin that is lowest in ωB97M-V, unless all three other functionals put another lower. PBE0, and r²SCAN more so, tend to spread a hole or an extra electron too widely, which makes such ions too stable. An anion counts only if it holds its electron, in ωB97M-V and at its own structure, since the energy of one that doesn't depends on the basis.", "shared_terms": "Every method's value includes the same spin–orbit shift, from two-component X2C with Boettger's screening, in a split-valence basis, with 30% exact and 70% non-collinear Slater exchange, whose spin part is scaled where a transition metal's spin would otherwise change. In tests that scaling itself lowered a state by up to 0.14 eV (2% of an ionisation energy), and which states had it isn't recorded. The shift can also miss much of a degenerate level's lowering, which matters most in small radicals of heavy metals. Adiabatic values and thresholds are for 0 K, with the same unscaled zero-point energies. Vertical ones have none. An affinity is positive where the anion lies below the neutral.", "neutrals_whose_search_was_refined_in_PBE0-D3(BJ)_in_dft": ["MoCl5(SMe)", "MoCl5", "SMe"]}, "checks_against_measurements": ["On 24 measured vertical ionisation energies of transition metals' compounds (d⁰ and d¹⁰ halides and oxides, metallocenes and two carbonyls), ωB97M-V is off by a mean of 0.22 eV (2.3%), which passes the limit of 5% that was set beforehand, as do its trends. It had no case like this one, so this counts as unchecked.", "On 23 measured adiabatic ionisation energies of transition metals' compounds (small oxides, carbonyls, Cp compounds and three monofluorides), ωB97M-V is off by a mean of 0.22 eV (2.9%), which passes the limit of 5% that was set beforehand, as do its trends. It had no case like this one, so this counts as unchecked.", "On 36 measured adiabatic electron affinities of transition metals' compounds (mostly oxides and carbonyls, with only two halides), ωB97M-V is off by a mean of 0.20 eV (9.8%), which passes the limit of 12% that was set beforehand, as do its trends. It had no case like this one, so this counts as unchecked.", "On 14 measured vertical detachment energies (two thirds of them of metal halides' closed-shell anions), ωB97M-V is off by a mean of 0.13 eV (2.7%), but that is too few to judge. It gave no value for 1 more. Its mean signed error is -2.0%, and its largest is 0.22 eV. Its differences between related molecules are 17% off, and 5 of the 5 that are clearly not zero have the right sign. The other methods' mean errors are PBE0-D3(BJ) 11.1% on 14, r²SCAN-D4 15.0% on 14, B2GP-PLYP-D3(BJ) 5.4% on 14, CCSD(T) 1.2% on 14.", "On 16 measured thresholds of dissociative ionisation (of halomethanes, three hydrides and three carbonyls), ωB97M-V is off by a mean of 0.25 eV (2.1%), which passes the limit of 3% that was set beforehand, as do its trends. It had no case like this one, so this counts as unchecked.", "Vertical affinities and the other thresholds have no check of their own."], "check_of_the_search": "120 of these molecules, of up to 25 atoms, were drawn at random and calculated again from other starts, with twice the search. Of 63 main-group ones, 59 kept their ionisation energies and adiabatic affinity within 0.05 eV (about 0.5% of an ionisation energy), and in 1 a value changed by over 0.2 eV or only one search found the ion. Of 57 with a transition metal, 54 kept their ionisation energies and adiabatic affinity within 0.05 eV (about 0.5% of an ionisation energy), and in none a value changed by over 0.2 eV or only one search found the ion.", "check_in_a_second_code": "Psi4 1.11 repeated ωB97M-V's single points for 56 small molecules drawn at random, from its own first guess and with no search for the electronic state. Of 99 adiabatic ionisation energies and affinities, 88 agree within 0.02 eV (about 0.2% of an ionisation energy, or 1% of an affinity), and 9 differ by over 0.1 eV. In 8 of those Psi4's total energies are the higher, as they would be if it stopped in a higher state. The median difference is 0.3 meV. ", "doubts": ["Some of these results are doubtful; see the notes after them."], "ionisation": {"vertical_ionisation_energy": {"eV": {"ωB97M-V": 9.18, "PBE0-D3(BJ)": 8.84, "r²SCAN-D4": 8.48, "B2GP-PLYP-D3(BJ)": 8.43}, "agreement": "They agree on its sign, and span 0.75 eV (8% of ωB97M-V's).", "of_which_eV": {"spin–orbit": 0.01}}, "adiabatic_ionisation_energy": {"the_ion_is": "rearranged", "eV": {"ωB97M-V": 7.75, "PBE0-D3(BJ)": 7.79, "r²SCAN-D4": 7.89, "B2GP-PLYP-D3(BJ)": 7.8}, "agreement": "They agree on its sign, and span 0.14 eV (2% of ωB97M-V's).", "of_which_eV": {"zero-point": 0.04, "spin–orbit": 0.01}}, "the_ion's_relaxation_from_the_neutral's_structure_in_ωB97M-V_eV": -1.47, "the_orbital_that_is_emptied_in_ωB97M-V": {"percent_on": {"Mo 4d": 61, "Cl 3p": 36}, "rms_radius_Å": 1.7, "note": "One of the two states is a broken-symmetry singlet, which can make this orbital too local.", "without_that_electron_it_is_a": "doublet"}, "notes": ["MoCl5(SMe)⁺ has 1 new Cl–S contact at a bonding distance (2.00 Å).", "A spectrum is unlikely to show the adiabatic value, since that form is so unlike the neutral, and a barrier may lie between them.", "In the search's def2-SVP, the lowest form with the neutral's bonds is a doublet 1.0 eV higher, which may not be a minimum."]}, "attachment": {"vertical_electron_affinity": {"eV": {"ωB97M-V": 3.88, "PBE0-D3(BJ)": 3.61, "r²SCAN-D4": 3.39, "B2GP-PLYP-D3(BJ)": 3.47}, "agreement": "They agree on its sign, and span 0.49 eV (13% of ωB97M-V's).", "of_which_eV": {"spin–orbit": -0.01}}, "adiabatic_electron_affinity": {"eV": {"ωB97M-V": 4.5, "PBE0-D3(BJ)": 4.37, "r²SCAN-D4": 4.39, "B2GP-PLYP-D3(BJ)": 4.05}, "agreement": "They agree on its sign, and span 0.45 eV (10% of ωB97M-V's).", "of_which_eV": {"zero-point": 0.01, "spin–orbit": 0.0}}, "anion's_vertical_detachment_energy": {"eV": {"ωB97M-V": 4.9, "PBE0-D3(BJ)": 4.53, "r²SCAN-D4": 4.16, "B2GP-PLYP-D3(BJ)": 4.4}, "agreement": "They agree on its sign, and span 0.74 eV (15% of ωB97M-V's).", "of_which_eV": {"spin–orbit": 0.01}}, "the_ion's_relaxation_from_the_neutral's_structure_in_ωB97M-V_eV": -0.61, "the_extra_electron's_orbital_in_the_relaxed_anion_in_ωB97M-V": {"percent_on": {"Mo 4d": 62, "Cl 3p": 32}, "rms_radius_Å": 1.8, "note": "One of the two states is a broken-symmetry singlet, which can make this orbital too local.", "without_that_electron_it_is_a": "singlet"}}, "breaking": {"a_threshold_is": "The least energy that an electron has to bring, for two parts at rest in their lowest forms. An ion can appear later than that, since no barrier or rate of breaking is calculated, and attachment happens only at the molecule's resonances, which aren't calculated either. A negative threshold means that the step gives out energy. To break a bond into neutrals or an ion pair, an electron usually has to excite the molecule first, which can take several eV more than the energy given. Only the breaks that are listed were calculated, and another, such as one within a ligand or the loss of H2 or HX, may need less.", "breaks": [{"parts": [{"species": "MoCl4(SMe)", "name": "tetrachloro(methanethiolato)molybdenum", "spins": {"MoCl4(SMe)": "doublet", "MoCl4(SMe)⁺": "triplet", "MoCl4(SMe)⁻": "triplet"}, "in_ωB97M-V_eV": {"adiabatic ionisation energy, to MoCl4(SMe)⁺ (rearranged)": 8.44, "adiabatic electron affinity": 3.98}, "notes": ["MoCl4(SMe)⁺ has 1 new Cl–S contact at a bonding distance (1.99 Å).", "In the search's def2-SVP, the lowest form with the neutral's bonds is a singlet 0.4 eV higher, which may not be a minimum."]}, {"species": "Cl", "name": "chlorine atom", "spins": {"Cl": "doublet", "Cl⁺": "triplet", "Cl⁻": "singlet"}, "in_ωB97M-V_eV": {"adiabatic ionisation energy": 12.99, "adiabatic electron affinity": 3.59}}], "thresholds": [{"bond dissociation energy at 0 K": "MoCl5(SMe) → MoCl4(SMe) + Cl", "eV": {"ωB97M-V": 1.1, "PBE0-D3(BJ)": 1.19, "r²SCAN-D4": 1.24, "B2GP-PLYP-D3(BJ)": 1.05}, "agreement": "They agree on its sign, and span 0.19 eV (17% of ωB97M-V's).", "of_which_eV": {"zero-point": -0.02, "spin–orbit": -0.03}}, {"dissociative ionisation": "e⁻ + MoCl5(SMe) → MoCl4(SMe)⁺ (rearranged) + Cl + 2 e⁻", "eV": {"ωB97M-V": 9.54, "PBE0-D3(BJ)": 9.74, "r²SCAN-D4": 10.04, "B2GP-PLYP-D3(BJ)": 9.95}, "agreement": "They agree on its sign, and span 0.50 eV (5% of ωB97M-V's).", "of_which_eV": {"zero-point": -0.01, "spin–orbit": -0.03}, "dissociation_energy_of_MoCl5(SMe)⁺_into_these_in_ωB97M-V_eV": 1.79}, {"dissociative ionisation": "e⁻ + MoCl5(SMe) → MoCl4(SMe) + Cl⁺ + 2 e⁻", "eV": {"ωB97M-V": 14.09, "PBE0-D3(BJ)": 14.17, "r²SCAN-D4": 14.27, "B2GP-PLYP-D3(BJ)": 13.93}, "agreement": "They agree on its sign, and span 0.34 eV (2% of ωB97M-V's).", "of_which_eV": {"zero-point": -0.02, "spin–orbit": -0.01}, "dissociation_energy_of_MoCl5(SMe)⁺_into_these_in_ωB97M-V_eV": 6.34}, {"dissociative attachment": "e⁻ + MoCl5(SMe) → MoCl4(SMe)⁻ + Cl", "eV": {"ωB97M-V": -2.88, "PBE0-D3(BJ)": -2.49, "r²SCAN-D4": -2.24, "B2GP-PLYP-D3(BJ)": -2.5}, "agreement": "They agree on its sign, and span 0.64 eV (22% of ωB97M-V's).", "of_which_eV": {"zero-point": -0.04, "spin–orbit": -0.03}, "dissociation_energy_of_MoCl5(SMe)⁻_into_these_in_ωB97M-V_eV": 1.62}, {"dissociative attachment": "e⁻ + MoCl5(SMe) → MoCl4(SMe) + Cl⁻", "eV": {"ωB97M-V": -2.48, "PBE0-D3(BJ)": -2.33, "r²SCAN-D4": -2.33, "B2GP-PLYP-D3(BJ)": -2.46}, "agreement": "They agree on its sign, and span 0.15 eV (6% of ωB97M-V's).", "of_which_eV": {"zero-point": -0.02, "spin–orbit": 0.01}, "dissociation_energy_of_MoCl5(SMe)⁻_into_these_in_ωB97M-V_eV": 2.02}, {"ion pair": "e⁻ + MoCl5(SMe) → MoCl4(SMe)⁺ (rearranged) + Cl⁻ + e⁻", "eV": {"ωB97M-V": 5.96, "PBE0-D3(BJ)": 6.22, "r²SCAN-D4": 6.47, "B2GP-PLYP-D3(BJ)": 6.44}, "agreement": "They agree on its sign, and span 0.51 eV (9% of ωB97M-V's).", "of_which_eV": {"zero-point": -0.01, "spin–orbit": 0.01}}]}, {"parts": [{"species": "MoCl5", "name": "molybdenum pentachloride", "spins": {"MoCl5": "doublet", "MoCl5⁺": "singlet", "MoCl5⁻": "triplet"}, "in_ωB97M-V_eV": {"adiabatic ionisation energy": 9.47, "adiabatic electron affinity": 4.39}}, {"species": "SMe", "name": "methanethiyl radical", "spins": {"SMe": "doublet", "SMe⁺": "singlet", "SMe⁻": "singlet"}, "in_ωB97M-V_eV": {"adiabatic ionisation energy, to SMe⁺ (rearranged)": 7.86, "adiabatic electron affinity": 1.8}, "notes": ["SMe⁺ has 1 stretched or broken C–H bond (2.25 Å) and 1 new S–H contact at a bonding distance (1.35 Å).", "In the search's def2-SVP, the lowest form with the neutral's bonds is a triplet 1.2 eV higher, which may not be a minimum."]}], "thresholds": [{"bond dissociation energy at 0 K": "MoCl5(SMe) → MoCl5 + SMe", "eV": {"ωB97M-V": 0.72, "PBE0-D3(BJ)": 0.85, "r²SCAN-D4": 0.83, "B2GP-PLYP-D3(BJ)": 0.83}, "agreement": "They agree on its sign, and span 0.13 eV (18% of ωB97M-V's).", "of_which_eV": {"zero-point": -0.09, "spin–orbit": -0.02}}, {"dissociative ionisation": "e⁻ + MoCl5(SMe) → MoCl5⁺ + SMe + 2 e⁻", "eV": {"ωB97M-V": 10.18, "PBE0-D3(BJ)": 10.02, "r²SCAN-D4": 9.72, "B2GP-PLYP-D3(BJ)": 9.71}, "agreement": "They agree on its sign, and span 0.47 eV (5% of ωB97M-V's).", "of_which_eV": {"zero-point": -0.08, "spin–orbit": 0.0}, "dissociation_energy_of_MoCl5(SMe)⁺_into_these_in_ωB97M-V_eV": 2.43}, {"dissociative ionisation": "e⁻ + MoCl5(SMe) → MoCl5 + SMe⁺ (rearranged) + 2 e⁻", "eV": {"ωB97M-V": 8.58, "PBE0-D3(BJ)": 8.85, "r²SCAN-D4": 8.82, "B2GP-PLYP-D3(BJ)": 8.74}, "agreement": "They agree on its sign, and span 0.27 eV (3% of ωB97M-V's).", "of_which_eV": {"zero-point": -0.1, "spin–orbit": -0.01}, "dissociation_energy_of_MoCl5(SMe)⁺_into_these_in_ωB97M-V_eV": 0.83}, {"dissociative attachment": "e⁻ + MoCl5(SMe) → MoCl5⁻ + SMe", "eV": {"ωB97M-V": -3.67, "PBE0-D3(BJ)": -3.25, "r²SCAN-D4": -3.05, "B2GP-PLYP-D3(BJ)": -3.15}, "agreement": "They agree on its sign, and span 0.62 eV (17% of ωB97M-V's).", "of_which_eV": {"zero-point": -0.11, "spin–orbit": 0.0}, "dissociation_energy_of_MoCl5(SMe)⁻_into_these_in_ωB97M-V_eV": 0.83}, {"dissociative attachment": "e⁻ + MoCl5(SMe) → MoCl5 + SMe⁻", "eV": {"ωB97M-V": -1.08, "PBE0-D3(BJ)": -0.85, "r²SCAN-D4": -0.86, "B2GP-PLYP-D3(BJ)": -0.89}, "agreement": "They agree on its sign, and span 0.23 eV (21% of ωB97M-V's).", "of_which_eV": {"zero-point": -0.08, "spin–orbit": -0.01}, "dissociation_energy_of_MoCl5(SMe)⁻_into_these_in_ωB97M-V_eV": 3.42}, {"ion pair": "e⁻ + MoCl5(SMe) → MoCl5⁻ + SMe⁺ (rearranged) + e⁻", "eV": {"ωB97M-V": 4.18, "PBE0-D3(BJ)": 4.76, "r²SCAN-D4": 4.93, "B2GP-PLYP-D3(BJ)": 4.76}, "agreement": "They agree on its sign, and span 0.75 eV (18% of ωB97M-V's).", "of_which_eV": {"zero-point": -0.12, "spin–orbit": 0.01}}]}], "notes": ["In ωB97M-V the lowest dissociative ionisation here is e⁻ + MoCl5(SMe) → MoCl5 + SMe⁺ (rearranged) + 2 e⁻, at 8.58 eV. It's the lowest in the other methods too.", "Of the thresholds given, the lowest whose ion keeps its own bonds is e⁻ + MoCl5(SMe) → MoCl5⁺ + SMe + 2 e⁻, at 10.18 eV.", "In ωB97M-V the lowest dissociative attachment here is e⁻ + MoCl5(SMe) → MoCl5⁻ + SMe, at -3.67 eV. It's the lowest in the other methods too."]}, "structures": [{"species": "MoCl5(SMe)", "spin": "singlet", "⟨S²⟩_in_ωB97M-V": 1.01, "in_ωB97X-D3(BJ)": {"parts": [{"part": "Mo", "count": 1, "Hirshfeld_charge_e": 0.6, "Hirshfeld_spin": -0.79}, {"part": "Cl", "count": 1, "distances_Å": {"Mo–Cl": 2.254}, "Hirshfeld_charge_e": -0.14, "Hirshfeld_spin": 0.01}, {"part": "Cl", "count": 1, "distances_Å": {"Mo–Cl": 2.222}, "Hirshfeld_charge_e": -0.11, "Hirshfeld_spin": -0.02}, {"part": "Cl", "count": 1, "distances_Å": {"Mo–Cl": 2.371}, "Hirshfeld_charge_e": -0.15, "Hirshfeld_spin": 0.18}, {"part": "Cl", "count": 2, "distances_Å": {"Mo–Cl": 2.299}, "Hirshfeld_charge_e": -0.2, "Hirshfeld_spin": -0.08}, {"part": "SMe", "count": 1, "distances_Å": {"Mo–S": 2.478}, "Hirshfeld_charge_e": 0.18, "Hirshfeld_spin": 0.78}], "angles_degrees": {"Cl–Mo–Cl": [87, 88, 90, 91, 94, 117, 153, 172], "Cl–Mo–S": [67, 82, 87, 91, 157]}, "zero_point_energy_eV": 1.259, "atoms_Å": "Mo 0.000 0.000 0.000; Cl 0.883 2.035 0.398; Cl 1.104 -1.741 0.829; Cl -1.613 -1.463 -0.936; Cl 1.182 -0.004 -1.972; Cl -1.297 0.288 1.866; C -1.551 1.382 -2.804; S -1.894 1.194 -1.062; H -0.670 2.012 -2.928; H -1.347 0.402 -3.234; H -2.426 1.833 -3.271"}}, {"species": "MoCl5(SMe)⁺", "spin": "doublet", "⟨S²⟩_in_ωB97M-V": 0.76, "starts_relaxed": {"by the learned potential": 20, "by DFT": 3}, "in_ωB97X-D3(BJ)": {"parts": [{"part": "Mo", "count": 1, "Hirshfeld_charge_e": 0.63, "Hirshfeld_spin": 0.79}, {"part": "Cl", "count": 1, "distances_Å": {"Mo–Cl": 2.187}, "Hirshfeld_charge_e": -0.02, "Hirshfeld_spin": 0.08}, {"part": "Cl", "count": 1, "distances_Å": {"Mo–Cl": 2.159}, "Hirshfeld_charge_e": 0.03, "Hirshfeld_spin": -0.01}, {"part": "Cl", "count": 1, "distances_Å": {"Mo–Cl": 2.848}, "Hirshfeld_charge_e": 0.14, "Hirshfeld_spin": 0.0}, {"part": "Cl", "count": 2, "distances_Å": {"Mo–Cl": 2.248}, "Hirshfeld_charge_e": -0.09, "Hirshfeld_spin": 0.08}, {"part": "SMe", "count": 1, "distances_Å": {"Mo–S": 2.533}, "Hirshfeld_charge_e": 0.4, "Hirshfeld_spin": -0.01}], "angles_degrees": {"Cl–Mo–Cl": [83, 84, 89, 90, 95, 102, 105, 106, 149, 172], "Cl–Mo–S": [43, 75, 82, 127, 131]}, "zero_point_energy_eV": 1.301, "atoms_Å": "Mo 0.000 0.000 0.000; Cl 1.552 1.157 1.017; Cl 0.582 -2.025 0.473; Cl -2.279 -1.245 -1.170; Cl 0.996 0.456 -1.963; Cl -1.474 0.603 1.590; C -1.871 0.998 -3.029; S -2.060 0.744 -1.272; H -1.476 2.013 -3.132; H -1.192 0.276 -3.472; H -2.871 0.944 -3.459"}}, {"species": "MoCl5(SMe)⁻", "spin": "doublet", "⟨S²⟩_in_ωB97M-V": 0.81, "starts_relaxed": {"by the learned potential": 20, "by DFT": 2}, "in_ωB97X-D3(BJ)": {"parts": [{"part": "Mo", "count": 1, "Hirshfeld_charge_e": 0.57, "Hirshfeld_spin": 0.93}, {"part": "Cl", "count": 2, "distances_Å": {"Mo–Cl": 2.32}, "Hirshfeld_charge_e": -0.27, "Hirshfeld_spin": 0.03}, {"part": "Cl", "count": 1, "distances_Å": {"Mo–Cl": 2.369}, "Hirshfeld_charge_e": -0.34, "Hirshfeld_spin": 0.07}, {"part": "Cl", "count": 1, "distances_Å": {"Mo–Cl": 2.346}, "Hirshfeld_charge_e": -0.27, "Hirshfeld_spin": 0.02}, {"part": "Cl", "count": 1, "distances_Å": {"Mo–Cl": 2.339}, "Hirshfeld_charge_e": -0.27, "Hirshfeld_spin": 0.06}, {"part": "SMe", "count": 1, "distances_Å": {"Mo–S": 2.289}, "Hirshfeld_charge_e": -0.14, "Hirshfeld_spin": -0.15}], "angles_degrees": {"Cl–Mo–Cl": [85, 86, 89, 90, 93, 95, 173, 175], "Cl–Mo–S": [85, 87, 93, 98, 170]}, "zero_point_energy_eV": 1.249, "atoms_Å": "Mo 0.000 0.000 0.000; Cl 1.530 1.306 1.155; Cl 0.341 -1.779 1.526; Cl -1.368 -1.521 -1.148; Cl 1.798 -0.639 -1.353; Cl -1.699 0.813 1.366; C -0.362 1.025 -3.136; S -0.716 1.601 -1.472; H 0.712 0.896 -3.268; H -0.850 0.058 -3.275; H -0.758 1.752 -3.847"}}], "notes_on_the_results": {"doubts": ["ωB97M-V lies 0.57 eV outside the other functionals' range for e⁻ + MoCl5(SMe) → MoCl5⁻ + SMe⁺ (rearranged) + e⁻ (and over 0.3 eV for the vertical ionisation energy, the anion's vertical detachment energy and 2 more thresholds), so the main value is unsure. In smaller compounds of transition metals where it did so, CCSD(T) usually lay towards the others.", "In ωB97M-V, MoCl5(SMe) is a mixture of spins (⟨S²⟩ is 1.01, against 0.00 for a pure singlet), and no energy is corrected for that.", "In the reference determinant of B2GP-PLYP-D3(BJ), MoCl5(SMe)⁻ is a mixture of spins (⟨S²⟩ is 1.40, against 0.75 for a pure doublet), which makes B2GP-PLYP-D3(BJ) less sure.", "In ωB97M-V, MoCl5(SMe)⁻ at the neutral's structure is a mixture of spins (⟨S²⟩ is 1.77, against 0.75 for a pure doublet), and no energy is corrected for that.", "In ωB97M-V, MoCl5(SMe) at the anion's structure is a mixture of spins (⟨S²⟩ is 0.29, against 0.00 for a pure singlet), and no energy is corrected for that.", "In r²SCAN-D4 the adiabatic affinity is above the vertical detachment energy, by up to 0.23 eV in electronic energy, which a method's own lowest structures and states couldn't give. These are single points on ωB97X-D3(BJ)'s, so at least one of the two values is poor there."]}, "run_times": ["ωB97X-D3(BJ) relaxations of a neutral species, with its vibrations, and its single points in four functionals and with spin–orbit coupling, and its ions at that structure, its Hartree–Fock orbitals and its dipole in small fields, in PySCF, 3 runs (6 to 11 atoms): 1,375 to 7,281 s each on 8 vCPUs (AMD EPYC, Intel Xeon).", "search over the ions' shapes, conformers and spins, with the learned potential OrbMol-v2, 4 runs (5 to 11 atoms): 27 to 67 s each on 4 vCPUs (AMD EPYC).", "ωB97X-D3(BJ) relaxations of a cation, with its vibrations, and its single points in four functionals and with spin–orbit coupling, in PySCF, 3 runs (6 to 11 atoms): 1,955 to 2,160 s each on 8 vCPUs (AMD EPYC, Intel Xeon).", "ωB97X-D3(BJ) relaxations of an anion, with its vibrations, and its single points in four functionals and with spin–orbit coupling, in PySCF, 3 runs (6 to 11 atoms): 1,969 to 3,412 s each on 8 vCPUs (AMD EPYC).", "search over shapes, conformers and spins, with the learned potential OrbMol-v2 (10 atoms): 45 s on 4 vCPUs (AMD EPYC).", "ωB97X-D3(BJ) relaxations of a neutral species, with its vibrations, and its single points in four functionals and with spin–orbit coupling, and its ions at that structure, its Hartree–Fock orbitals and its dipole in small fields, in PySCF, 2 runs (1 to 5 atoms): 20 to 114 s each on 4 vCPUs (AMD EPYC).", "ωB97X-D3(BJ) relaxations of a cation, with its vibrations, and its single points in four functionals and with spin–orbit coupling, in PySCF, 2 runs (1 to 5 atoms): 14 to 112 s each on 4 vCPUs (AMD EPYC).", "ωB97X-D3(BJ) relaxations of an anion, with its vibrations, and its single points in four functionals and with spin–orbit coupling, in PySCF, 2 runs (1 to 5 atoms): 13 to 72 s each on 4 vCPUs (AMD EPYC).", "a repeat of two charges' ωB97M-V single points, for the orbital between them, in PySCF, 3 runs (11 atoms): 298 to 332 s each on 8 vCPUs (AMD EPYC)."]}